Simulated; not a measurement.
{"material": "amorphous SiO₂/largely crystalline HfO₂ with an oxide layer of 75% Y and 25% Mg", "family": "dipole layers between amorphous silica and largely crystalline hafnia", "design": {"dopant": "Mg", "codopant": "Y", "share": 75}, "added_cations_1e14_per_cm2": {"Mg": 1.81, "Y": 5.44}, "method": "Learned potentials made this structure. NEP89 quenched the two films, and PET-MAD relaxed them, and then, with every mass set to 25 u, melted the middle of the stack at 5000 K, held it at 3200 K for 4.5 ps, cooled it to 1400 K in 9 ps and then to 100 K, and relaxed it. r²SCAN at 500 eV (PAW, Γ point, dipole correction) then relaxed it for up to 12 steps, towards 0.12 eV/Å. Atoms tagged 0 stayed where the potentials put them, and those tagged 2 moved as one body. The undoped stacks' and crystalline oxides' values were calculated beforehand in the DFT code, with the same PAW files. A threshold shift is the vacuum step of a blank, which is the same stack with a layer of HfO₂, less this stack's.", "check_against_measurements": "This method missed its check: for six elements, differences between mean shifts were 0.32 V off, where 0.25 was allowed and predicting no change gives 0.44. That supports a large change's direction, and not its size. The other quantities are unchecked. Measured with Y alone, in other stacks: −0.14 V for 0.1 nm of its oxide, and −0.22 V for 0.7 nm (Zheng et al., IEEE Transactions on Electron Devices, 2022).", "limits": "There is no silicon channel, gate metal or fixed charge, and the layer was put at the interface by hand. The potentials have no explicit long-range electrostatics. PET-MAD's energies favour large dipoles more than r²SCAN's do, so it probably exaggerates differences between layers. The slab's free faces can set its gap. The melt's height is fixed by an assumed volume for each oxide, which the added thickness mostly repeats.", "note": "This is one small glass. Its step scatters from glass to glass by 0.6 to 1.2 V, depending on the layer, so only the mean of many is a prediction. A state's shares are as the DFT code divides it among the atoms, and another division would give other shares.", "zero_of_the_shifts": "The blank only adds HfO₂ to HfO₂, which should shift nothing, yet its vacuum step lies 0.26 ± 0.05 V from that of the stack with no layer, for an unknown cause. So the zero of these shifts is unsure by about that much, and those from the blank were mostly more negative than the measured ones.", "threshold_shift_of_all_cells_V": {"mean": -0.417, "standard_error": 0.074, "cells": 127, "mean_from_the_stack_with_no_layer": -0.151}, "r2SCAN": {"vacuum_step_hafnia_less_silica_eV": 0.755, "slab_gap_eV": 2.648, "highest_filled_state_shares": {"O": 0.95, "Si": 0.0, "Hf": 0.05, "Y": 0.0, "Mg": 0.0}, "lowest_empty_state_shares": {"O": 0.58, "Si": 0.39, "Hf": 0.0, "Y": 0.02, "Mg": 0.0}, "threshold_shift_V": -1.985, "largest_force_left_eV_per_angstrom": 0.115, "dopants": {"Mg": {"effective_coordination_number": 4.23, "oxygen_bond_angstrom": 2.003, "share_of_its_oxygens_on_Si": 0.5, "share_of_its_oxygens_on_Hf": 0.75}, "Y": {"effective_coordination_number": 5.11, "oxygen_bond_angstrom": 2.248, "share_of_its_oxygens_on_Si": 0.48, "share_of_its_oxygens_on_Hf": 0.61}}, "Si_O_Si_bridges": 41, "oxygens_on_one_Si": 13, "O_O_bonds": 0}, "structure_from_the_learned_potentials": {"cell_angstrom": [10.5, 10.5, 29.0], "elements": "O Si O O Si Si O O O O O Si O Si O Si O O Si O O O O Si Si O Si O Si O Si O O O Si Si O O Si O O O Si O Si O Si Si Si O O O Si Si O O O Si O O O O O O O Si O O O O O O O O O Hf Hf O O O O O O O O Hf O O O O O O O Hf O O O O O O Hf Hf O O O O Hf O Hf Hf O O O Hf Hf O O O O Hf O O O Hf O Hf O O O Hf Hf Hf O Hf O Hf O Hf Hf Hf Hf O O Hf O O Y Y O Y Y Mg O O O Y O Y O O O O Mg", "tags": "1000001100100110001011011011110010101011100100010011000011100010000010102122111222221221122212122111122111111221111212211121222222222211112211111111111111111111111", "positions_angstrom": [[8.336, 9.356, 9.793], [5.124, 1.172, 6.376], [5.323, 3.706, 8.714], [8.865, 1.651, 6.079], [7.66, 2.62, 6.598], [10.136, 1.412, 7.049], [7.36, 1.585, 12.973], [2.014, 9.771, 10.882], [8.237, 4.099, 6.345], [4.528, 6.225, 8.72], [0.096, 3.913, 13.985], [8.641, 9.618, 8.206], [7.549, 8.554, 5.354], [3.557, 2.051, 13.441], [2.598, 2.773, 12.319], [0.167, 6.698, 8.74], [8.772, 8.165, 7.504], [3.753, 8.69, 9.181], [2.627, 9.762, 9.464], [9.89, 0.076, 7.927], [1.366, 2.73, 10.061], [4.856, 1.5, 12.68], [0.75, 8.021, 7.944], [10.287, 5.393, 11.058], [10.0, 5.473, 13.802], [2.434, 0.303, 8.24], [7.185, 8.823, 10.89], [7.677, 8.116, 12.231], [2.209, 3.703, 11.021], [3.405, 4.336, 10.166], [5.025, 7.752, 8.765], [9.002, 6.321, 5.536], [6.204, 2.025, 10.49], [10.246, 2.674, 8.078], [7.381, 1.207, 14.663], [6.013, 2.256, 8.911], [1.278, 4.932, 11.553], [3.163, 4.462, 7.317], [10.259, 2.766, 9.716], [2.99, 0.711, 17.084], [6.299, 10.137, 11.386], [3.552, 1.296, 5.996], [1.809, 5.321, 7.014], [0.222, 0.178, 17.901], [9.44, 5.14, 6.564], [1.423, 5.681, 8.567], [2.34, 0.419, 6.63], [2.205, 0.583, 15.7], [8.935, 7.883, 5.895], [7.305, 10.165, 7.481], [2.717, 7.582, 14.848], [8.818, 1.968, 15.012], [4.047, 4.688, 8.709], [1.264, 8.144, 6.395], [5.156, 1.198, 8.014], [0.493, 4.634, 6.294], [6.127, 7.97, 9.928], [6.206, 1.157, 11.852], [9.719, 4.262, 10.078], [9.471, 5.82, 8.041], [0.996, 1.225, 6.224], [10.416, 8.448, 5.491], [0.078, 3.391, 17.98], [2.024, 6.709, 6.148], [6.22, 2.295, 5.886], [6.49, 9.203, 6.433], [7.465, 2.416, 8.202], [5.609, 8.139, 7.289], [10.374, 6.855, 10.31], [2.268, 9.375, 6.107], [9.549, 1.761, 10.727], [5.518, 10.246, 5.698], [4.387, 5.109, 23.596], [2.977, 5.226, 19.712], [6.871, 10.358, 21.828], [8.346, 3.358, 23.215], [9.344, 6.924, 19.46], [8.217, 5.086, 19.69], [8.224, 1.588, 19.613], [1.621, 3.355, 21.829], [4.389, 8.607, 23.592], [6.868, 3.359, 21.832], [9.593, 3.366, 21.628], [4.389, 1.608, 23.593], [2.958, 8.794, 19.421], [5.756, 5.109, 22.123], [4.346, 10.36, 21.635], [2.978, 1.561, 19.626], [5.369, 3.118, 17.973], [1.621, 6.854, 21.831], [1.947, 1.603, 23.643], [9.641, 1.61, 23.581], [8.066, 10.388, 17.64], [0.508, 5.105, 22.114], [8.18, 8.667, 19.526], [7.201, 8.609, 23.644], [1.946, 5.102, 23.644], [0.28, 1.672, 19.986], [5.492, 8.638, 19.99], [5.544, 1.611, 19.98], [1.486, 1.754, 18.251], [0.511, 8.604, 22.112], [4.342, 6.86, 21.637], [5.516, 4.964, 19.911], [7.836, 6.777, 17.915], [5.689, 5.116, 16.282], [6.736, 1.521, 18.241], [0.117, 6.727, 17.91], [6.742, 8.603, 18.07], [0.511, 1.604, 22.111], [7.202, 1.607, 23.642], [6.31, 8.151, 16.001], [5.521, 10.345, 18.039], [9.49, 10.284, 19.47], [4.078, 3.385, 19.509], [1.947, 8.606, 23.643], [8.782, 5.607, 14.872], [6.87, 6.858, 21.833], [1.624, 10.355, 21.826], [1.481, 5.156, 18.304], [7.772, 10.156, 14.712], [5.293, 6.976, 18.146], [9.64, 5.11, 23.588], [9.267, 3.377, 19.57], [9.641, 8.606, 23.584], [8.347, 6.856, 23.216], [4.341, 3.363, 21.638], [9.594, 6.859, 21.627], [7.199, 5.108, 23.646], [3.092, 3.354, 23.222], [8.347, 10.356, 23.213], [5.758, 1.607, 22.121], [9.597, 10.358, 21.627], [3.093, 10.354, 23.219], [0.107, 8.615, 20.029], [6.628, 5.157, 18.212], [2.66, 3.48, 17.88], [3.894, 7.085, 19.562], [3.093, 6.854, 23.222], [5.759, 8.608, 22.121], [4.159, 10.344, 19.539], [7.904, 3.424, 17.73], [0.257, 5.087, 19.976], [1.035, 7.209, 16.022], [1.115, 1.84, 15.814], [9.314, 5.484, 12.32], [9.378, 3.856, 16.136], [7.9, 7.923, 14.518], [0.006, 10.482, 13.466], [4.482, 6.916, 16.092], [1.518, 9.0, 13.368], [5.076, 3.292, 16.035], [0.476, 6.774, 13.897], [9.747, 8.252, 15.687], [3.653, 3.14, 14.638], [9.763, 10.392, 15.925], [1.444, 9.657, 15.553], [9.801, 1.839, 12.866], [6.261, 1.788, 15.63], [0.995, 5.127, 16.128], [2.882, 0.705, 14.148], [2.689, 6.703, 17.5], [1.786, 3.651, 15.155]]}, "structure_after_r2SCAN": {"cell_angstrom": [10.5, 10.5, 29.0], "elements": "O Si O O Si Si O O O O O Si O Si O Si O O Si O O O O Si Si O Si O Si O Si O O O Si Si O O Si O O O Si O Si O Si Si Si O O O Si Si O O O Si O O O O O O O Si O O O O O O O O O Hf Hf O O O O O O O O Hf O O O O O O O Hf O O O O O O Hf Hf O O O O Hf O Hf Hf O O O Hf Hf O O O O Hf O O O Hf O Hf O O O Hf Hf Hf O Hf O Hf O Hf Hf Hf Hf O O Hf O O Y Y O Y Y Mg O O O Y O Y O O O O Mg", "tags": "1000001100100110001011011011110010101011100100010011000011100010000010102122111222221221122212122111122111111221111212211121222222222211112211111111111111111111111", "positions_angstrom": [[8.334, 9.38, 9.785], [5.124, 1.172, 6.376], [5.323, 3.706, 8.714], [8.865, 1.651, 6.079], [7.66, 2.62, 6.598], [10.136, 1.412, 7.049], [7.274, 1.755, 12.852], [2.012, 9.802, 10.865], [8.237, 4.099, 6.345], [4.528, 6.225, 8.72], [0.013, 4.063, 13.883], [8.641, 9.618, 8.206], [7.549, 8.554, 5.354], [3.477, 2.08, 13.39], [2.501, 2.714, 12.233], [0.167, 6.698, 8.74], [8.772, 8.165, 7.504], [3.753, 8.69, 9.181], [2.641, 9.772, 9.461], [9.89, 0.076, 7.927], [1.371, 2.755, 9.972], [4.761, 1.499, 12.61], [0.75, 8.021, 7.944], [10.258, 5.397, 11.008], [9.948, 5.638, 13.661], [2.434, 0.303, 8.24], [7.168, 8.858, 10.869], [7.65, 8.122, 12.178], [2.182, 3.702, 10.979], [3.404, 4.341, 10.16], [5.025, 7.752, 8.765], [9.002, 6.321, 5.536], [6.14, 2.029, 10.465], [10.246, 2.674, 8.078], [7.3, 1.354, 14.509], [6.013, 2.256, 8.911], [1.247, 4.93, 11.49], [3.163, 4.462, 7.317], [10.257, 2.772, 9.697], [2.803, 0.779, 17.066], [6.268, 10.161, 11.359], [3.552, 1.296, 5.996], [1.809, 5.321, 7.014], [0.0, 0.429, 17.649], [9.44, 5.14, 6.564], [1.423, 5.681, 8.567], [2.34, 0.419, 6.63], [2.114, 0.624, 15.628], [8.935, 7.883, 5.895], [7.305, 10.165, 7.481], [2.617, 7.811, 14.458], [8.732, 2.116, 14.857], [4.047, 4.688, 8.709], [1.264, 8.144, 6.395], [5.156, 1.198, 8.014], [0.493, 4.634, 6.294], [6.132, 7.99, 9.902], [6.134, 1.181, 11.827], [9.711, 4.268, 10.017], [9.471, 5.82, 8.041], [0.996, 1.225, 6.224], [10.416, 8.448, 5.491], [-0.151, 3.67, 17.652], [2.024, 6.709, 6.148], [6.22, 2.295, 5.886], [6.49, 9.203, 6.433], [7.465, 2.416, 8.202], [5.609, 8.139, 7.289], [10.372, 6.877, 10.291], [2.268, 9.375, 6.107], [9.542, 1.762, 10.675], [5.518, 10.246, 5.698], [4.064, 5.441, 23.214], [2.704, 5.496, 19.351], [6.548, 10.69, 21.447], [8.023, 3.69, 22.834], [9.093, 7.262, 19.092], [7.93, 5.433, 19.32], [7.92, 1.916, 19.266], [1.298, 3.687, 21.448], [4.066, 8.939, 23.211], [6.545, 3.691, 21.451], [9.27, 3.699, 21.246], [4.066, 1.94, 23.212], [2.671, 9.08, 19.05], [5.433, 5.441, 21.741], [4.023, 10.692, 21.254], [2.673, 1.932, 19.368], [5.14, 3.488, 17.581], [1.298, 7.187, 21.45], [1.624, 1.935, 23.262], [9.318, 1.942, 23.2], [7.85, 10.672, 17.333], [0.185, 5.437, 21.733], [7.866, 8.955, 19.227], [6.878, 8.941, 23.262], [1.623, 5.435, 23.263], [-0.053, 2.014, 19.632], [5.174, 8.963, 19.587], [5.228, 1.954, 19.571], [1.203, 2.019, 18.005], [0.188, 8.936, 21.731], [4.02, 7.192, 21.256], [5.239, 5.286, 19.54], [7.64, 7.125, 17.496], [5.64, 5.462, 15.827], [6.471, 1.834, 17.879], [-0.048, 7.043, 17.598], [6.455, 8.925, 17.768], [0.188, 1.936, 21.73], [6.879, 1.939, 23.261], [6.028, 8.498, 15.704], [5.292, 10.664, 17.678], [9.156, 10.589, 19.131], [3.836, 3.693, 19.128], [1.624, 8.938, 23.262], [8.684, 5.824, 14.669], [6.547, 7.19, 21.452], [1.301, 10.688, 21.445], [1.22, 5.44, 17.989], [7.664, 10.308, 14.498], [5.084, 7.237, 17.795], [9.317, 5.442, 23.207], [8.971, 3.694, 19.22], [9.318, 8.938, 23.202], [8.024, 7.188, 22.835], [4.018, 3.695, 21.256], [9.271, 7.191, 21.246], [6.876, 5.44, 23.264], [2.769, 3.686, 22.84], [8.024, 10.688, 22.832], [5.435, 1.939, 21.74], [9.274, 10.691, 21.246], [2.77, 10.686, 22.838], [-0.197, 8.933, 19.645], [6.41, 5.508, 17.877], [2.396, 3.738, 17.428], [3.626, 7.387, 19.177], [2.77, 7.186, 22.84], [5.436, 8.94, 21.74], [3.828, 10.67, 19.107], [7.662, 3.744, 17.404], [-0.05, 5.391, 19.603], [0.909, 7.485, 15.764], [1.055, 1.903, 15.64], [9.226, 5.495, 12.199], [9.158, 4.073, 15.87], [7.728, 8.012, 14.446], [0.002, 10.695, 13.367], [4.315, 7.192, 15.718], [1.43, 9.107, 13.132], [5.096, 3.632, 15.65], [0.358, 6.976, 13.619], [9.606, 8.443, 15.419], [3.573, 3.254, 14.489], [9.654, 10.559, 15.676], [1.336, 9.718, 15.471], [9.808, 2.042, 12.808], [6.19, 2.009, 15.451], [0.827, 5.41, 15.842], [2.874, 0.74, 14.134], [2.516, 6.982, 17.165], [1.777, 3.778, 15.307]]}, "run_times": ["melt and quench of 2 cells with the learned potential PET-MAD, 64 runs (163 atoms): 2,088 to 6,359 s each on 4 vCPUs (AMD EPYC, Intel Xeon).", "r²SCAN relaxation, 127 runs (163 atoms): 118 to 863 s each on 16 vCPUs (AMD EPYC, Intel Xeon).", "HSE06 single point, 4 runs (163 atoms): 732 to 803 s each on 16 vCPUs (AMD EPYC, Intel Xeon)."]}